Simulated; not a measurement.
{"series": "Al0.75Sc0.25N with 8 X on cation sites, in a cell of 48 formula units, as a film at -1% strain", "what_changes": "the element X", "about": "These values are gathered from the members' own records, and the series may have further members that aren't given here. A pair of members is compared in the methods that have both. The methods disagree on it if two put it in opposite orders, each by more than any stated margin, and it's otherwise too close to tell if one is within that margin. Signs are counted likewise. A percentage is null where the mean size is within the margin. Agreement between methods doesn't show that they're right.", "quantities": [{"quantity": "the wurtzite phase's gap, in eV", "methods_and_checks": ["DFT, from structures that the learned potential PET-MAD proposed. Each semilocal functional has its own relaxations, and any other method is a single point on those of r²SCAN+rVV10. A film is a bulk cell, strained from its own composition's stress-free wurtzite phase. The gap counts a defect's level. The nearest checks against measurements follow. The HSE06 gap, against AlScN, AlBN, AlYN and ZnMgO films: 12% off on 13 values (mark 10%); the changes are 39% off; 7 of 8 go the right way. This missed our marks."], "members": [{"member": "Y", "r²SCAN+rVV10": 3.4, "r²SCAN": 3.43, "PBEsol": 2.94, "LDA": 2.92, "HSE06": 4.22}, {"member": "La", "r²SCAN+rVV10": 2.51, "r²SCAN": 2.54, "PBEsol": 2.07, "LDA": 2.11, "HSE06": 3.28}, {"member": "Ga", "r²SCAN+rVV10": 4.04, "r²SCAN": 4.06, "PBEsol": 3.59, "LDA": 3.58, "HSE06": 4.91}], "agreement": {"margin": 0.03, "all methods": {"on_each_member's_sign": {"agree": 3, "disagree": 0}, "on_each_pair's_order": {"agree": 3, "disagree": 0}}, "r²SCAN against r²SCAN+rVV10": {"on_each_member's_sign": {"agree": 3, "disagree": 0}, "on_each_pair's_order": {"agree": 3, "disagree": 0}, "mean_difference": 0.0267, "mean_absolute_difference_as_percent_of_the_mean_size": 0.8, "mean_absolute_difference_in_changes_between_members_as_percent_of_their_mean_size": 0.7}, "PBEsol against r²SCAN+rVV10": {"on_each_member's_sign": {"agree": 3, "disagree": 0}, "on_each_pair's_order": {"agree": 3, "disagree": 0}, "mean_difference": -0.45, "mean_absolute_difference_as_percent_of_the_mean_size": 13.6, "mean_absolute_difference_in_changes_between_members_as_percent_of_their_mean_size": 1.3}, "LDA against r²SCAN+rVV10": {"on_each_member's_sign": {"agree": 3, "disagree": 0}, "on_each_pair's_order": {"agree": 3, "disagree": 0}, "mean_difference": -0.447, "mean_absolute_difference_as_percent_of_the_mean_size": 13.5, "mean_absolute_difference_in_changes_between_members_as_percent_of_their_mean_size": 5.2}, "HSE06 against r²SCAN+rVV10": {"on_each_member's_sign": {"agree": 3, "disagree": 0}, "on_each_pair's_order": {"agree": 3, "disagree": 0}, "mean_difference": 0.82, "mean_absolute_difference_as_percent_of_the_mean_size": 24.7, "mean_absolute_difference_in_changes_between_members_as_percent_of_their_mean_size": 6.5}}}, {"quantity": "the barrier to uniform reversal by the layered hexagonal structure, in meV per formula unit", "methods_and_checks": ["DFT, from structures that the learned potential PET-MAD proposed. Each semilocal functional has its own relaxations, and any other method is a single point on those of r²SCAN+rVV10. A film is a bulk cell, strained from its own composition's stress-free wurtzite phase. A barrier is its top over the starting state, so it leaves out the larger climb from any lower structure on the way. Barriers have no measured values. The nearest checks against measurements follow, for r²SCAN+rVV10. The steepest slope of a uniform reversal's energy against its polarisation, in stress-free cells, against alloy films' coercive fields: 4.0 times as large on 9 values (mark 50%). This missed our marks. In clamped AlScN it's 6 times. Films switch by nuclei and moving walls. That slope's relative changes, against those of coercive fields: the changes are 39% off; 12 of 14 go the right way. This met our marks."], "members": [{"member": "Y", "r²SCAN+rVV10": 295.3, "r²SCAN": 304.4, "PBEsol": 246.5, "LDA": 241.7, "HSE06": 291.2}, {"member": "La", "r²SCAN+rVV10": 349.2, "r²SCAN": 345.4, "PBEsol": 316.4, "LDA": 322.6, "HSE06": 348.1}, {"member": "Ga", "r²SCAN+rVV10": 404.2, "r²SCAN": 410.0, "PBEsol": 364.2, "LDA": 369.6, "HSE06": 403.3}], "agreement": {"margin": 2.0, "all methods": {"on_each_member's_sign": {"agree": 3, "disagree": 0}, "on_each_pair's_order": {"agree": 3, "disagree": 0}}, "r²SCAN against r²SCAN+rVV10": {"on_each_member's_sign": {"agree": 3, "disagree": 0}, "on_each_pair's_order": {"agree": 3, "disagree": 0}, "mean_difference": 3.7, "mean_absolute_difference_as_percent_of_the_mean_size": 1.8, "mean_absolute_difference_in_changes_between_members_as_percent_of_their_mean_size": 11.8}, "PBEsol against r²SCAN+rVV10": {"on_each_member's_sign": {"agree": 3, "disagree": 0}, "on_each_pair's_order": {"agree": 3, "disagree": 0}, "mean_difference": -40.5, "mean_absolute_difference_as_percent_of_the_mean_size": 11.6, "mean_absolute_difference_in_changes_between_members_as_percent_of_their_mean_size": 14.7}, "LDA against r²SCAN+rVV10": {"on_each_member's_sign": {"agree": 3, "disagree": 0}, "on_each_pair's_order": {"agree": 3, "disagree": 0}, "mean_difference": -38.3, "mean_absolute_difference_as_percent_of_the_mean_size": 10.9, "mean_absolute_difference_in_changes_between_members_as_percent_of_their_mean_size": 24.8}, "HSE06 against r²SCAN+rVV10": {"on_each_member's_sign": {"agree": 3, "disagree": 0}, "on_each_pair's_order": {"agree": 3, "disagree": 0}, "mean_difference": -2.03, "mean_absolute_difference_as_percent_of_the_mean_size": 0.6, "mean_absolute_difference_in_changes_between_members_as_percent_of_their_mean_size": 2.9}}}, {"quantity": "the barrier on the lowest free path found, in meV per formula unit", "methods_and_checks": ["DFT, from structures that the learned potential PET-MAD proposed. Each semilocal functional has its own relaxations, and any other method is a single point on those of r²SCAN+rVV10. A film is a bulk cell, strained from its own composition's stress-free wurtzite phase. A barrier is its top over the starting state, so it leaves out the larger climb from any lower structure on the way. On a free path the rows of atoms needn't reverse in step, so its barrier depends on the cell's size. The main method is r²SCAN+rVV10. The other methods have only the saddle that is highest in the main one. Barriers have no measured values. The nearest checks against measurements follow, for r²SCAN+rVV10. The steepest slope of a uniform reversal's energy against its polarisation, in stress-free cells, against alloy films' coercive fields: 4.0 times as large on 9 values (mark 50%). This missed our marks. In clamped AlScN it's 6 times. Films switch by nuclei and moving walls. That slope's relative changes, against those of coercive fields: the changes are 39% off; 12 of 14 go the right way. This met our marks."], "members": [{"member": "Y", "r²SCAN+rVV10": 53.1, "r²SCAN": 47.4, "PBEsol": 52.9, "LDA": 57.2, "HSE06": 46.6}, {"member": "La", "note": "Its own record lists a doubt. In PET-MAD the free path passes through a structure 27 meV per formula unit below both polar states. The barrier that is given counts from the start, and the climb out of that structure is larger. The free path's top lies at 0.62 eV a cell in PET-MAD and 1.12 in r²SCAN+rVV10, where an atom has moved 0.18 Å from the path. So the search is a poor guide here, and it wasn't tested that this saddle still joins the two states.", "r²SCAN+rVV10": 23.5, "r²SCAN": 18.9, "PBEsol": 24.9, "LDA": 26.8, "HSE06": 18.0}, {"member": "Ga", "r²SCAN+rVV10": 88.7, "r²SCAN": 84.3, "PBEsol": 84.1, "LDA": 88.6, "HSE06": 82.6}], "agreement": {"margin": 2.0, "all methods": {"on_each_member's_sign": {"agree": 3, "disagree": 0}, "on_each_pair's_order": {"agree": 3, "disagree": 0}}, "r²SCAN against r²SCAN+rVV10": {"on_each_member's_sign": {"agree": 3, "disagree": 0}, "on_each_pair's_order": {"agree": 3, "disagree": 0}, "mean_difference": -4.9, "mean_absolute_difference_as_percent_of_the_mean_size": 8.9, "mean_absolute_difference_in_changes_between_members_as_percent_of_their_mean_size": 2.0}, "PBEsol against r²SCAN+rVV10": {"on_each_member's_sign": {"agree": 3, "disagree": 0}, "on_each_pair's_order": {"agree": 3, "disagree": 0}, "mean_difference": -1.13, "mean_absolute_difference_as_percent_of_the_mean_size": 3.8, "mean_absolute_difference_in_changes_between_members_as_percent_of_their_mean_size": 9.2}, "LDA against r²SCAN+rVV10": {"on_each_member's_sign": {"agree": 3, "disagree": 0}, "on_each_pair's_order": {"agree": 3, "disagree": 0}, "mean_difference": 2.43, "mean_absolute_difference_as_percent_of_the_mean_size": 4.5, "mean_absolute_difference_in_changes_between_members_as_percent_of_their_mean_size": 6.4}, "HSE06 against r²SCAN+rVV10": {"on_each_member's_sign": {"agree": 3, "disagree": 0}, "on_each_pair's_order": {"agree": 3, "disagree": 0}, "mean_difference": -6.03, "mean_absolute_difference_as_percent_of_the_mean_size": 10.9, "mean_absolute_difference_in_changes_between_members_as_percent_of_their_mean_size": 1.5}}}, {"quantity": "the polarisation that reverses by the layered hexagonal structure, in μC/cm²", "methods_and_checks": ["DFT, from structures that the learned potential PET-MAD proposed. Each semilocal functional has its own relaxations, and any other method is a single point on those of r²SCAN+rVV10. A film is a bulk cell, strained from its own composition's stress-free wurtzite phase. The nearest checks against measurements follow, for r²SCAN+rVV10. The polarisation, against the remanent one of AlScN, AlBN, AlYN, AlGdN, GaScN and ZnMgO films: 7% off on 15 values (mark 10%); the changes are 37% off; 6 of 6 go the right way. This met our marks."], "members": [{"member": "Y", "r²SCAN+rVV10": 106.6, "r²SCAN": 107.2, "PBEsol": 104.7, "LDA": 105.1}, {"member": "La", "r²SCAN+rVV10": 109.4, "r²SCAN": 109.2, "PBEsol": 108.1, "LDA": 109.6}, {"member": "Ga", "r²SCAN+rVV10": 124.7, "r²SCAN": 124.7, "PBEsol": 124.2, "LDA": 125.9}], "agreement": {"margin": 0.3, "all methods": {"on_each_member's_sign": {"agree": 3, "disagree": 0}, "on_each_pair's_order": {"agree": 3, "disagree": 0}}, "r²SCAN against r²SCAN+rVV10": {"on_each_member's_sign": {"agree": 3, "disagree": 0}, "on_each_pair's_order": {"agree": 3, "disagree": 0}, "mean_difference": 0.133, "mean_absolute_difference_as_percent_of_the_mean_size": 0.2, "mean_absolute_difference_in_changes_between_members_as_percent_of_their_mean_size": 4.4}, "PBEsol against r²SCAN+rVV10": {"on_each_member's_sign": {"agree": 3, "disagree": 0}, "on_each_pair's_order": {"agree": 3, "disagree": 0}, "mean_difference": -1.23, "mean_absolute_difference_as_percent_of_the_mean_size": 1.1, "mean_absolute_difference_in_changes_between_members_as_percent_of_their_mean_size": 7.7}, "LDA against r²SCAN+rVV10": {"on_each_member's_sign": {"agree": 3, "disagree": 0}, "on_each_pair's_order": {"agree": 3, "disagree": 0}, "mean_difference": -0.0333, "mean_absolute_difference_as_percent_of_the_mean_size": 0.9, "mean_absolute_difference_in_changes_between_members_as_percent_of_their_mean_size": 14.9}}}]}